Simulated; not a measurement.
{"formula": "EuF2", "space_group": "Fm-3m", "property": "relaxed structure and ground state", "method": {"name": "optB86b-vdW", "program": "VASP 6.6.1", "in_general": "The crystal is relaxed with density functional theory in VASP, a plane-wave PAW code, using optB86b-vdW, a nonlocal van der Waals functional, with spin. DFT starts from a learned potential's guess (PET-MAD or PET-OMat) where that lies near the starting structure, and from the starting structure too where the guess goes far. A few collinear magnetic orders are tried wherever a moment survives, and the relaxation keeps the starting symmetry unless such an order lowers it. All this is at 0 K, for perfectly ordered crystals, without zero-point energy, spin–orbit coupling or a Hubbard U. VASP gives the energies, forces and stresses, and our own optimiser moves the atoms and the cell, with the stress corrected for the finite cutoff.", "caveats": ["The ground state's runs didn't search the filling of the open d or f shell, so a state of lower energy, perhaps with a gap, may have been missed."]}, "caution": "Some of these results are doubtful; see the notes after them.", "values": {"volume_Å3_per_atom": 16.32, "density_g_per_cm3": 6.44, "formation_energy_eV_per_atom": -3.906, "band_gap_eV": 0.0, "magnetic_order": "ferromagnetic", "net_spin_moment_μB_per_formula_unit": 7.0, "largest_atomic_spin_moment_μB": 6.71}, "structure": {"cell": {"a": 5.807}, "sites": [["Eu", "4a", 0, 0, 0], ["F", "8c", 0.25, 0.25, 0.25]], "relaxed_in": "optB86b-vdW", "starting_structure": "a measured one from the Crystallography Open Database", "before_relaxation": {"space_group": "Fm-3m", "cell": {"a": 5.796}, "sites": [["Eu", "4a", 0, 0, 0], ["F", "8c", 0.25, 0.25, 0.25]]}}, "measured": ["Measured at an unlisted temperature: a = 5.796 Å (Naturwissenschaften 26, 495, 1938; COD 1010395). Cells that old were often given in kX units, and so may be 0.2% too short. The relaxed volume is 0.6% larger."], "notes_on_the_results": {"notes": ["Relaxed EuF₂: space group Fm-3m, 3 atoms in the primitive cell, 16.32 Å³ per atom, 6.44 g/cm³", "Neighbours: Eu has 8 F at 2.51 Å [EuF₈ cube]. F has 4 Eu at 2.51 Å.", "Formation energy: −3.906 eV per atom, from bcc Eu (space group Im-3m, antiferromagnetic in optB86b-vdW) and F₂ molecules.", "Magnetism: ferromagnetic, with a net moment of 7.00 μB per formula unit (μ₀M = 1.666 T). The moments within atomic spheres, whose radii are about 0.4 of each atom's shortest bond and so grow with it, are Eu 6.71 μB.", "This is the lowest state found from 12 collinear starts. On the structure relaxed from parallel spins, rougher runs with fewer k-points give the states these energies in meV per Eu, by the share of Eu–Eu pairs that are opposed: parallel, 0; 2/3 at 4.10 Å and 1/3 at 5.81 Å, +2.2; 2/3 at 4.10 Å and none at 5.81 Å, +3.2; half at 4.10 Å and all at 5.81 Å, +4.8. With the full k-points, and relaxed only where that promised a gain, the best other state lies 6.0 meV per Eu higher.", "Band gap (optB86b-vdW): none, as the valence and conduction bands overlap, by at least 0.09 eV. The density of states at the Fermi level, averaged over about 0.1 eV, is 0.24 per eV per atom. Its spin polarisation is 98%, in favour of the majority spin. It is on the verge of being a half-metal, and isn't counted as one: the minority spin has a gap of 7.03 eV, with the Fermi level within 0.05 eV of its upper edge. But optB86b-vdW puts europium's filled 4f states too high, which often closes a gap, and makes what is said of the two spins unreliable. The electrons here nearly fill whole bands, so the real crystal may well be a semiconductor."], "on_the_method": {"caveats": ["The density of states at the Fermi level, averaged over about 0.1 eV, is 0.24 per eV per atom. Its spin polarisation is 98%, in favour of the majority spin. It is on the verge of being a half-metal, and isn't counted as one: the minority spin has a gap of 7.03 eV, with the Fermi level within 0.05 eV of its upper edge. But optB86b-vdW puts europium's filled 4f states too high, which often closes a gap, and makes what is said of the two spins unreliable."]}}, "run_times": {"this_calculation": ["VASP, optB86b-vdW single point, 18 runs (spin-polarised): from 18 s (3 atoms, 6×6×6 k-mesh, light settings) to 9.6 min (12 atoms, 864 k-points) on 16 vCPUs, summing to 25 min.", "The learned potential PET-OMat, finite-difference Hessian to precondition DFT's relaxation, 3 runs (3 atoms): 9 to 10 s each on 4 vCPUs (Intel Xeon), summing to 29 s.", "VASP, optB86b-vdW relaxation, 3 runs (3 atoms, spin-polarised): from 1.8 min (13×13×13 k-mesh, 3 steps) to 3.0 min (3,456 k-points, 3 steps) on 16 vCPUs (AMD EPYC), summing to 6.9 min.", "VASP, optB86b-vdW single point with band energies (3 atoms, 3,456 k-points, bands at 360 k-points, spin-polarised): 2.4 min on 16 vCPUs (Intel Xeon).", "Together these used 9.1 vCPU-hours."]}}